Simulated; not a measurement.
{"series": "Knocking Sn off bare rutile SnO₂(110), from atom 114", "what_changes": "the kick's angle from the normal, at one azimuth", "about": "These values are gathered from the members' own records, and the series may have further members that aren't given here. A pair of members is compared in the methods that have both. The methods disagree on it if two put it in opposite orders, each by more than any stated margin, and it's otherwise too close to tell if one is within that margin. Signs are counted likewise. A percentage is null where the mean size is within the margin. Agreement between methods doesn't show that they're right.", "quantities": [{"quantity": "the frozen removal energy, in eV", "methods_and_checks": ["In VASP, on few k-points. The energy to take the kicked atoms far away with every atom frozen, theirs and the slab's, as single points on the r²SCAN structure. The slab and the free atoms are each neutral, and each the lowest that a few starting spins led to. The other methods start from r²SCAN's electronic states, and only rVV10 has long-range dispersion. Nothing relaxes, so it's more than a desorption energy. It can't be measured."], "members": [{"member": "0°", "r²SCAN": 14.9, "r²SCAN+rVV10": 15.23, "PBEsol": 14.51, "RPBE": 12.48, "HSE06": 15.48}, {"member": "25°", "r²SCAN": 14.9, "r²SCAN+rVV10": 15.23, "PBEsol": 14.51, "RPBE": 12.48, "HSE06": 15.48}, {"member": "50°", "note": "Its own record lists doubts.", "r²SCAN": 14.9, "r²SCAN+rVV10": 15.23, "PBEsol": 14.51, "RPBE": 12.48, "HSE06": 15.48}], "agreement": {"margin": 0.1, "all methods": {"on_each_member's_sign": {"agree": 3, "disagree": 0}, "on_each_pair's_order": {"agree": 0, "disagree": 0, "too_close_to_tell": 3}}, "r²SCAN+rVV10 against r²SCAN": {"on_each_member's_sign": {"agree": 3, "disagree": 0}, "on_each_pair's_order": {"agree": 0, "disagree": 0, "too_close_to_tell": 3}, "mean_difference": 0.33, "mean_absolute_difference_as_percent_of_the_mean_size": 2.2, "mean_absolute_difference_in_changes_between_members_as_percent_of_their_mean_size": null}, "PBEsol against r²SCAN": {"on_each_member's_sign": {"agree": 3, "disagree": 0}, "on_each_pair's_order": {"agree": 0, "disagree": 0, "too_close_to_tell": 3}, "mean_difference": -0.39, "mean_absolute_difference_as_percent_of_the_mean_size": 2.6, "mean_absolute_difference_in_changes_between_members_as_percent_of_their_mean_size": null}, "RPBE against r²SCAN": {"on_each_member's_sign": {"agree": 3, "disagree": 0}, "on_each_pair's_order": {"agree": 0, "disagree": 0, "too_close_to_tell": 3}, "mean_difference": -2.42, "mean_absolute_difference_as_percent_of_the_mean_size": 16.2, "mean_absolute_difference_in_changes_between_members_as_percent_of_their_mean_size": null}, "HSE06 against r²SCAN": {"on_each_member's_sign": {"agree": 3, "disagree": 0}, "on_each_pair's_order": {"agree": 0, "disagree": 0, "too_close_to_tell": 3}, "mean_difference": 0.58, "mean_absolute_difference_as_percent_of_the_mean_size": 3.9, "mean_absolute_difference_in_changes_between_members_as_percent_of_their_mean_size": null}}}]}